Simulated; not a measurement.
{"formula": "Tl2Ni(H2P2O7)2·2H2O", "space_group": "P-1", "property": "phonon spectrum", "method": {"name": "harmonic phonons by finite displacements in r²SCAN+U+rVV10", "program": "The DFT code for the forces and phonopy 4.13 for the interpolation, with our own scripts for the force constants and sums", "known_error": "In our tests of r²SCAN on magnetic insulators, mostly with a U, the highest optical frequency at Γ, without any longitudinal shift, was typically 1% from the measured one and at worst 35% (17 crystals), and the entropy, which lacks the spins' part, up to 22% too low (4)."}, "notes": ["The force constants are from frozen waves at 8 distinct wavevectors, on a superlattice that is at least 13 Å across.", "The LO–TO splitting is from Born charges and ε∞ found by perturbation theory with PBEsol+U, on the crystal as relaxed in PBEsol+U, with a U of 6.2 eV on Ni, so the longitudinal modes and the highest frequency are less sure than the rest.", "The optical frequencies at Γ are without the shift of the longitudinal modes.", "The sums over the modes are given whether or not the crystal survives to each temperature, and leave out anharmonicity, thermal expansion and the spins' part.", "An instability between the calculated wavevectors could be missed, as could a weak one to a uniform strain.", "The Debye temperature is that of a Debye spectrum with the same mean frequency, and can lie far from the usual one, which rests on the sound waves.", "Wavevectors q are in the reciprocal axes of the conventional cell.", "The vibrations are calculated without spin–orbit coupling, which can shift them with such heavy atoms.", "The remaining notes are on the crystal's structure and ground state.", "In our tests on oxides of divalent Mn or Ni, the gap in r²SCAN with a U was mostly too narrow, by up to 1.8 eV.", "With spin–orbit coupling a gap in r²SCAN+U+rVV10 is usually too narrow, so it needn't be nearer the real one than the gap without.", "r²SCAN+U+rVV10 can choose the wrong magnetic order, or give one to a crystal that really has none."], "caution": "Some of these results are doubtful; see the notes after them.", "values": {"has_imaginary_modes": false, "highest_frequency_cm-1": 3436, "optical_frequencies_at_gamma_cm-1": [32, 40, 43, 49, 52, 61, 62, 75, 87, 92, 100, 122, 126, 143, 146, 155, 172, 178, 181, 188, 211, 213, 224, 243, 246, 262, 263, 282, 301, 320, 320, 340, 365, 376, 385, 396, 409, 416, 449, 457, 469, 469, 506, 510, 523, 535, 544, 561, 578, 579, 663, 665, 724, 729, 777, 787, 846, 857, 900, 912, 918, 932, 940, 957, 961, 964, 984, 992, 1062, 1073, 1089, 1099, 1153, 1161, 1172, 1191, 1294, 1299, 1351, 1354, 1656, 1658, 2522, 2562, 2592, 2601, 3366, 3368, 3396, 3398], "highest_longitudinal_frequency_at_gamma_cm-1": 3436, "frequencies_at_zone_boundary_cm-1": {"q = (0, 0, 1/2)": [19, 21, 31, 43, 46, 47, 48, 66, 71, 77, 86, 94, 101, 106, 126, 129, 133, 146, 147, 169, 170, 188, 195, 205, 210, 228, 246, 256, 262, 263, 276, 305, 319, 329, 341, 352, 374, 385, 406, 411, 415, 448, 458, 466, 484, 503, 506, 531, 533, 544, 559, 579, 579, 666, 669, 724, 739, 775, 787, 849, 855, 900, 914, 916, 935, 946, 955, 959, 967, 985, 988, 1066, 1080, 1092, 1104, 1155, 1162, 1188, 1213, 1294, 1312, 1354, 1355, 1658, 1658, 2518, 2567, 2603, 2641, 3367, 3374, 3396, 3417], "q = (0, 1/2, 0)": [29, 30, 32, 36, 40, 50, 52, 66, 67, 76, 86, 94, 103, 108, 110, 122, 133, 145, 163, 168, 180, 181, 193, 208, 221, 224, 239, 251, 257, 268, 272, 299, 320, 331, 338, 366, 375, 382, 405, 409, 413, 449, 457, 470, 470, 504, 511, 531, 543, 549, 557, 576, 581, 667, 667, 725, 730, 775, 790, 848, 855, 899, 913, 916, 936, 942, 958, 960, 971, 988, 990, 1063, 1087, 1097, 1104, 1162, 1175, 1185, 1201, 1294, 1298, 1355, 1360, 1657, 1658, 2525, 2560, 2599, 2609, 3365, 3375, 3397, 3411], "q = (1/2, 0, 0)": [29, 31, 36, 36, 42, 49, 51, 62, 77, 80, 89, 95, 104, 116, 116, 126, 136, 156, 158, 172, 181, 191, 194, 208, 209, 228, 246, 254, 257, 276, 293, 302, 315, 316, 322, 365, 367, 371, 404, 431, 433, 447, 455, 470, 492, 505, 508, 530, 530, 554, 564, 575, 582, 663, 666, 725, 726, 784, 791, 845, 858, 899, 916, 927, 948, 957, 960, 975, 975, 992, 1021, 1043, 1076, 1095, 1115, 1155, 1157, 1178, 1183, 1294, 1302, 1352, 1355, 1657, 1659, 2521, 2575, 2628, 2635, 3368, 3372, 3395, 3398], "q = (1/2, 0, 1/2)": [29, 30, 40, 42, 43, 48, 65, 79, 81, 82, 93, 100, 107, 110, 115, 126, 134, 150, 156, 170, 171, 203, 204, 209, 213, 225, 243, 245, 258, 285, 291, 309, 311, 318, 323, 342, 365, 371, 408, 432, 433, 448, 453, 475, 490, 504, 506, 531, 536, 545, 562, 574, 584, 666, 669, 723, 727, 778, 792, 849, 855, 902, 913, 930, 946, 954, 956, 964, 970, 994, 1001, 1046, 1078, 1100, 1119, 1153, 1165, 1175, 1201, 1295, 1300, 1354, 1356, 1657, 1658, 2520, 2570, 2603, 2675, 3366, 3372, 3401, 3403], "q = (0, 1/2, 1/2)": [31, 32, 38, 42, 44, 46, 58, 74, 75, 77, 93, 97, 102, 109, 121, 126, 133, 135, 148, 170, 178, 193, 208, 208, 220, 222, 238, 242, 265, 271, 273, 299, 313, 331, 340, 356, 382, 382, 397, 409, 417, 451, 455, 468, 469, 502, 512, 526, 543, 548, 555, 576, 580, 667, 671, 726, 734, 774, 789, 847, 856, 902, 910, 916, 935, 940, 959, 961, 967, 984, 991, 1059, 1072, 1098, 1113, 1150, 1166, 1184, 1219, 1295, 1302, 1354, 1367, 1658, 1658, 2518, 2571, 2601, 2611, 3364, 3384, 3395, 3411], "q = (1/2, 1/2, 1/2)": [33, 34, 41, 42, 45, 46, 59, 80, 84, 88, 88, 97, 102, 114, 119, 125, 139, 143, 165, 168, 171, 195, 207, 212, 223, 223, 244, 249, 257, 280, 299, 305, 317, 319, 320, 347, 356, 378, 404, 427, 434, 444, 459, 473, 491, 499, 508, 518, 540, 550, 560, 571, 580, 667, 672, 723, 729, 775, 792, 845, 857, 898, 916, 927, 942, 955, 955, 962, 974, 992, 996, 1039, 1086, 1088, 1133, 1157, 1158, 1181, 1200, 1294, 1299, 1358, 1358, 1657, 1658, 2514, 2577, 2624, 2633, 3365, 3379, 3396, 3409], "q = (1/2, 1/2, 0)": [33, 34, 39, 40, 46, 47, 57, 71, 75, 90, 92, 102, 103, 106, 118, 132, 143, 153, 161, 168, 173, 190, 191, 204, 221, 234, 240, 242, 262, 273, 299, 303, 311, 318, 328, 357, 368, 374, 406, 427, 433, 444, 457, 472, 489, 505, 510, 522, 536, 552, 564, 569, 580, 665, 668, 724, 727, 777, 793, 848, 852, 898, 909, 933, 944, 959, 960, 967, 972, 993, 998, 1044, 1079, 1109, 1117, 1163, 1170, 1177, 1178, 1294, 1300, 1355, 1357, 1658, 1658, 2527, 2570, 2581, 2667, 3365, 3375, 3398, 3404]}, "dispersion_cm-1": {"(ζ, 0, 0)": {"ζ = 0": [0, 0, 0, 32, 40, 46, 49, 52, 63, 68, 78, 87, 92, 100, 122, 126, 143, "…", 2658, 3368, 3374, 3396, 3398], "ζ = 1/4*": [16, 20, 32, 35, 41, 49, 52, 57, 73, 78, 78, 91, 102, 108, 120, "…", 2648, 3367, 3373, 3396, 3398], "ζ = 1/2": [29, 31, 36, 36, 42, 49, 51, 62, 77, 80, 89, 95, 104, 116, 116, "…", 2635, 3368, 3372, 3395, 3398]}, "(0, ζ, 0)": {"ζ = 0": [0, 0, 0, 32, 40, 47, 49, 52, 63, 66, 78, 87, 92, 100, 122, 126, 143, "…", 2612, 3368, 3372, 3396, 3414], "ζ = 1/4*": [18, 19, 29, 36, 40, 45, 53, 55, 67, 70, 86, 91, 97, 104, 117, "…", 2609, 3366, 3374, 3397, 3412], "ζ = 1/2": [29, 30, 32, 36, 41, 50, 52, 66, 67, 76, 86, 94, 103, 108, 110, "…", 2609, 3365, 3375, 3397, 3411]}, "(0, 0, ζ)": {"ζ = 0": [0, 0, 0, 32, 40, 43, 49, 59, 62, 63, 76, 87, 97, 100, 122, 126, 143, "…", 2661, 3368, 3373, 3396, 3421], "ζ = 1/4*": [15, 16, 31, 38, 43, 45, 49, 60, 64, 74, 77, 89, 98, 106, 118, "…", 2651, 3368, 3373, 3396, 3419], "ζ = 1/2": [19, 21, 31, 43, 46, 47, 48, 66, 71, 77, 86, 94, 101, 106, 126, "…", 2641, 3367, 3374, 3396, 3417]}}, "density_of_states": {"bin_width_cm-1": 200, "percent_of_modes": [24, 17, 16, 6, 13, 8, 5, 0, 2, 0, 0, 0, 3, 2, 0, 0, 3, 1]}, "mean_frequency_cm-1": 766, "mean_frequency_by_element_cm-1": {"Tl": 43, "Ni": 220, "H": 1617, "P": 630, "O": 499}, "debye_temperature_of_the_mean_frequency_K": 1469, "widest_gap_cm-1": 855, "branch_groups": [{"branches": 38, "range_cm-1": [0, 389], "kinetic_energy_percent": {"O": 65, "Tl": 16, "P": 10}}, {"branches": 3, "range_cm-1": [396, 434], "kinetic_energy_percent": {"O": 81}}, {"branches": 2, "range_cm-1": [444, 459], "kinetic_energy_percent": {"O": 76, "P": 19}}, {"branches": 10, "range_cm-1": [465, 587], "kinetic_energy_percent": {"O": 75, "P": 21}}, {"branches": 2, "range_cm-1": [663, 672], "kinetic_energy_percent": {"H": 92}}, {"branches": 2, "range_cm-1": [722, 739], "kinetic_energy_percent": {"O": 49, "P": 39, "H": 13}}, {"branches": 2, "range_cm-1": [774, 795], "kinetic_energy_percent": {"H": 82, "O": 14}}, {"branches": 2, "range_cm-1": [845, 858], "kinetic_energy_percent": {"H": 93}}, {"branches": 10, "range_cm-1": [896, 1025], "kinetic_energy_percent": {"O": 49, "H": 38, "P": 13}}, {"branches": 4, "range_cm-1": [1039, 1133], "kinetic_energy_percent": {"O": 64, "P": 33}}, {"branches": 4, "range_cm-1": [1150, 1219], "kinetic_energy_percent": {"O": 55, "P": 41}}, {"branches": 2, "range_cm-1": [1293, 1312], "kinetic_energy_percent": {"H": 92}}, {"branches": 2, "range_cm-1": [1351, 1367], "kinetic_energy_percent": {"H": 90}}, {"branches": 2, "range_cm-1": [1656, 1659], "kinetic_energy_percent": {"H": 94}}, {"branches": 1, "range_cm-1": [2514, 2527], "kinetic_energy_percent": {"H": 92}}, {"branches": 3, "range_cm-1": [2558, 2696], "kinetic_energy_percent": {"H": 92}}, {"branches": 4, "range_cm-1": [3363, 3436], "kinetic_energy_percent": {"H": 94}}], "zero_point_energy_meV_per_atom": 142.4, "vibrational_free_energy_meV_per_atom": {"50 K": 142, "100 K": 140, "200 K": 130, "298 K": 116, "600 K": 44, "1000 K": -95}, "vibrational_entropy_J_per_K_mol_atoms": {"50 K": 2.6, "100 K": 6.0, "200 K": 11.8, "298 K": 16.7, "600 K": 28.2, "1000 K": 38.6}, "isochoric_heat_capacity_J_per_K_mol_atoms": {"50 K": 3.5, "100 K": 6.5, "200 K": 10.7, "298 K": 13.7, "600 K": 18.9, "1000 K": 21.7}, "isochoric_specific_heat_at_298_K_J_per_g_K": 0.497, "mean_on_site_force_constant_N_per_m": {"Tl": 30, "Ni": 216, "H": 214, "P": 1028, "O": 411}, "rms_displacement_along_one_axis_at_298_K_Å": null, "rms_displacement_along_one_axis_at_0_K_Å": {"Tl": 0.047, "Ni": 0.044, "H": 0.13, "P": 0.046, "O": 0.067}, "rms_displacement_by_axis_at_298_K_Å": null}, "structure": {"cell": {"a": 6.87, "b": 7.221, "c": 7.588, "alpha": 80.85, "beta": 70.3, "gamma": 85.49}, "sites": [["Tl", "2i", 0.4102, 0.7844, 0.1981], ["Ni", "1a", 0, 0, 0], ["H", "2i", 0.1117, 0.3312, 0.803], ["H", "2i", 0.1097, 0.1931, 0.6603], ["H", "2i", 0.2406, 0.4681, 0.0513], ["H", "2i", 0.4118, 0.2279, 0.4342], ["P", "2i", 0.1488, 0.2286, 0.2713], ["P", "2i", 0.2689, 0.7027, 0.7372], ["O", "2i", 0.0406, 0.2244, 0.7886], ["O", "2i", 0.0946, 0.7324, 0.6346], ["O", "2i", 0.1842, 0.1104, 0.1162], ["O", "2i", 0.2368, 0.51, 0.8527], ["O", "2i", 0.2238, 0.1455, 0.432], ["O", "2i", 0.2496, 0.4238, 0.184], ["O", "2i", 0.2627, 0.8629, 0.8436], ["O", "2i", 0.4651, 0.7058, 0.558]], "relaxed_in": "r²SCAN+U+rVV10 (U = 2.4 eV on Ni)", "starting_structure": "a calculated one from the Materials Project"}, "ground_state": {"method": "r²SCAN+U+rVV10", "program": "dft", "energy_above_hull_meV_per_atom": 0, "magnetic_order": "ferromagnetic", "kind_of_order_is_decided_in_this_method": false}, "notes_on_the_results": {"notes": ["The zone's boundary is listed only where a wave doubles the cell. The softest mode there has 70% of its kinetic energy on Tl and 17% on O, and moves the atoms mostly along b. Tl moves furthest.", "In the interpolation, a few waves near zero frequency give 13% of the atoms' mass-weighted mean square displacement when warm. So the displacements at 298 K are unsettled and may be far off, and those at 0 K and the sums at 50 to 200 K are less sure than the rest.", "The forces are those of its calculated ferromagnetic order at 0 K.", "The dispersion's lines are in the reciprocal axes of the conventional cell, and run from Γ up to the wave that doubles the primitive cell. A point with * is interpolated, which is least sure for the lowest branches, and can make a real mode imaginary. At ζ = 0 the longitudinal modes have their shift for that direction. Here the interpolation may well make the lowest modes too soft. Only the lowest and the highest modes are listed, and … stands for the rest.", "The remaining notes are on the crystal's structure and ground state.", "The crystal's strongest bonds, judged by their lengths, formed layers before its relaxation, and now form a three-dimensional network.", "The magnetic order is undecided, since the lowest states are too close to rank with confidence.", "The gap depends on the order: in r²SCAN+U+rVV10 and on the same k-points, another state, with opposed spins and no net moment, has a gap that is 0.06 eV wider."]}, "run_times": {"this_property": ["r²SCAN+U+rVV10 single point, 438 runs (spin-polarised): from 17 s (31 atoms, 48 k-points) to 94 s (62 atoms, 24 k-points) on 16 vCPUs, summing to 4.9 h.", "PBEsol+U single point (31 atoms, 36 k-points, spin-polarised): 10 s on 16 vCPUs (AMD EPYC).", "PBEsol+U relaxation, 2 runs (31 atoms, spin-polarised): 33 s (120 k-points, 2 steps) and 49 s (36 k-points, 14 steps) on 16 vCPUs (AMD EPYC).", "PBEsol+U single point with band energies, 2 runs (31 atoms, 120 k-points, spin-polarised): 32 s (bands at 52 k-points) and 52 s (bands at 127 k-points) on 16 vCPUs (AMD EPYC).", "PBEsol+U DFPT permittivity and Born charges with their ground state (31 atoms, 36 k-points, further k-points of its own for the field's response, spin-polarised): 65 s on 16 vCPUs (AMD EPYC).", "phonopy, phonon spectrum and thermal properties from given force constants (31 atoms): 17 s on 4 vCPUs (AMD EPYC).", "phonopy, phonon density of states from given force constants (31 atoms): 8 s on 4 vCPUs (AMD EPYC).", "phonopy, phonon dispersion from given force constants (31 atoms): 2 s on 4 vCPUs (AMD EPYC).", "Together these used 80 vCPU-hours."]}}